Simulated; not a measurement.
{"material": "monolayer SnO on Ir(100)", "family": "contacts to monolayer semiconductors", "design": {"channel": "SnO", "contact": "Ir", "face": "(100)"}, "system": "monolayer SnO on Ir(100)", "channel": "SnO", "contact": "Ir", "contact_structure": "fcc", "contact_face": "(100)", "method": "One unstrained sheet on a slab of the contact, relaxed in r²SCAN+rVV10 by our DFT code, with 0.1 eV of Gaussian smearing, from a structure that the learned potential PET-MAD had chosen and relaxed. The free sheet's HSE06 band edges, with spin–orbit shifts from r²SCAN in VASP, are placed by the electrostatic potential at the sheet's innermost atoms. The values are the cells' weighted mean.", "check_against_measurements": {"summary": "Against published spectra of 18 monolayers on clean conductors (such as those of Bruix et al.), hole barriers were 0.20 eV off (root mean square, and 0.64 at worst), and the change from one channel to another 0.13 eV off, while three monolayer transistors' electron barriers (Xing et al. and Liu et al.) were 0.16 to 0.63 eV under the calculated ones. The change from one contact to another is much less sure: in those spectra it was 0.23 eV off, no better than predicting no change (0.20), and in devices, mostly of thicker flakes that were calculated as one sheet, it was 0.34 eV off against 0.42, a gain that rests on one laboratory's series, with only 5 of 14 large calculated changes measured at half their size or more. One more measured contact gave no result, as its relaxation didn't settle. A later comparison, with one spectrum each of MoSSe, WSSe, PtTe₂, phosphorene, arsenene and PbI₂ (such as that of Sakano et al.), was worse: their hole barriers were 0.38 eV off (0.73 for phosphorene), and a change of channel 0.41 eV, against 0.73 for predicting none. Beyond those, only the dichalcogenides of Mo and W, PtSe₂, InSe and GaSe were compared. The other properties, the metallic compounds and most of the other contacts weren't.", "properties": {"electron barrier": {"bar": "missed, with an error of 0.23 eV in a change of contact in spectra, against 0.20 for predicting no change, though it met the bar in devices and, over all the spectra, for a change of channel", "least_change_taken_as_resolved": "0.45 eV"}, "hole barrier": {"bar": "missed, with an error of 0.23 eV in a change of contact in spectra, against 0.20 for predicting no change, though it met the bar in devices and, over all the spectra, for a change of channel", "least_change_taken_as_resolved": "0.45 eV"}}, "failed": {"a barrier's change between two contacts, against spectra": "an error in a change of 0.23 eV, against a bar of 0.40 and 0.20 for predicting no change, though it beat that against devices"}}, "limits": "This is an ideal, clean and static contact to an undoped sheet, unlike a metal that is evaporated straight onto one. The free sheet's edges are moved rigidly, which leaves out the contact's screening of the gap and the mixing of their states. Barriers read from transistors can be far lower. Only pure Fe, Co and Ni have spin, and no charge density wave is looked for, though a contact's free top layer can relax into one. The sheet can shift one thin slab's work function by up to about 0.3 eV.", "caution": "Some of these results are doubtful; see the notes after them.", "definitions": "The electron barrier is the sheet's conduction edge less the Fermi level, and the hole barrier the Fermi level less its valence edge. The spacing is between the two facing planes of atoms. The work of separation parts the two without letting either relax.", "free_sheet": {"structure": "litharge type", "lattice_A": [3.755, 3.755], "ionisation_energy_eV": 6.131, "electron_affinity_eV": 2.143}, "values": {"electron_barrier_eV": 2.337, "hole_barrier_eV": 1.652, "work_function_of_slab_underside_eV": 5.751, "vacuum_level_change_on_adding_sheet_eV": -1.157, "rigid_work_of_separation_J_per_m2": 2.77, "spacing_between_outer_planes_A": 2.109}, "cells": [{"contact_thickness": "5 planes", "contact_strains": [-0.0205, -0.0205], "area_A2": 14.1, "weight": 0.5, "values": {"electron_barrier_eV": 2.328, "hole_barrier_eV": 1.66, "work_function_of_slab_underside_eV": 5.782, "vacuum_level_change_on_adding_sheet_eV": -1.199, "rigid_work_of_separation_J_per_m2": 2.816, "spacing_between_outer_planes_A": 2.111}, "largest_force_eV_per_A": 0.039, "structure_from_learned_potential": {"cell_A": [[3.755, 0.0, 0.0], [0.0, 3.755, 0.0], [0.0, 0.0, 26.192]], "symbols": ["Sn", "Sn", "O", "O", "Ir", "Ir", "Ir", "Ir", "Ir", "Ir", "Ir", "Ir", "Ir", "Ir"], "positions_A": [[1.877, -0.001, 19.192], [3.753, 1.88, 16.825], [1.876, 1.877, 18.021], [3.753, 0.0, 18.021], [1.88, 1.879, 14.703], [0.002, 0.002, 14.705], [0.0, 1.877, 12.808], [1.877, 0.0, 12.808], [1.877, 1.877, 10.835], [3.755, 0.0, 10.835], [0.0, 1.877, 8.87], [1.877, 0.0, 8.87], [1.877, 1.877, 7.0], [0.0, 0.0, 7.0]]}, "structure_after_dft": {"cell_A": [[3.755, 0.0, 0.0], [0.0, 3.755, 0.0], [0.0, 0.0, 26.192]], "symbols": ["Sn", "Sn", "O", "O", "Ir", "Ir", "Ir", "Ir", "Ir", "Ir", "Ir", "Ir", "Ir", "Ir"], "positions_A": [[1.876, -0.001, 19.163], [3.753, 1.876, 16.798], [1.876, 1.876, 17.992], [3.753, -0.002, 17.992], [1.876, 1.876, 14.688], [-0.001, -0.001, 14.687], [0.0, 1.877, 12.807], [1.877, 0.0, 12.807], [1.877, 1.877, 10.84], [3.755, 0.0, 10.84], [0.0, 1.877, 8.87], [1.877, 0.0, 8.87], [1.877, 1.877, 7.019], [0.0, 0.0, 7.019]]}}, {"contact_thickness": "6 planes", "contact_strains": [-0.0205, -0.0205], "area_A2": 14.1, "weight": 0.5, "values": {"electron_barrier_eV": 2.345, "hole_barrier_eV": 1.643, "work_function_of_slab_underside_eV": 5.719, "vacuum_level_change_on_adding_sheet_eV": -1.115, "rigid_work_of_separation_J_per_m2": 2.723, "spacing_between_outer_planes_A": 2.108}, "largest_force_eV_per_A": 0.009, "structure_from_learned_potential": {"cell_A": [[3.755, 0.0, 0.0], [0.0, 3.755, 0.0], [0.0, 0.0, 28.151]], "symbols": ["Sn", "Sn", "O", "O", "Ir", "Ir", "Ir", "Ir", "Ir", "Ir", "Ir", "Ir", "Ir", "Ir", "Ir", "Ir"], "positions_A": [[1.879, -0.002, 21.151], [3.755, 1.879, 18.784], [1.879, 1.876, 19.979], [3.755, -0.0, 19.98], [1.88, 1.879, 16.663], [0.002, 0.002, 16.664], [0.0, 1.877, 14.766], [1.877, 0.0, 14.766], [1.877, 1.877, 12.803], [3.755, 0.0, 12.803], [0.0, 1.877, 10.831], [1.877, 0.0, 10.831], [1.877, 1.877, 8.871], [0.0, 0.0, 8.871], [0.0, 1.877, 7.0], [1.877, 0.0, 7.0]]}, "structure_after_dft": {"cell_A": [[3.755, 0.0, 0.0], [0.0, 3.755, 0.0], [0.0, 0.0, 28.151]], "symbols": ["Sn", "Sn", "O", "O", "Ir", "Ir", "Ir", "Ir", "Ir", "Ir", "Ir", "Ir", "Ir", "Ir", "Ir", "Ir"], "positions_A": [[1.877, -0.0, 21.115], [3.755, 1.877, 18.749], [1.877, 1.877, 19.945], [3.755, -0.0, 19.945], [1.878, 1.878, 16.641], [0.0, 0.0, 16.642], [0.0, 1.877, 14.757], [1.877, 0.0, 14.757], [1.877, 1.877, 12.796], [3.755, 0.0, 12.796], [0.0, 1.877, 10.842], [1.877, 0.0, 10.842], [1.877, 1.877, 8.884], [0.0, 0.0, 8.884], [0.0, 1.877, 7.029], [1.877, 0.0, 7.029]]}}], "notes_on_the_results": {"notes": ["the sheet is bound by over 2 J/m², so mixed states probably fill its gap, and the barriers only say where the free sheet's edges would lie"]}, "run_times": ["starting structure from the learned potential PET-MAD, 2 runs (14 to 16 atoms): 23 to 27 s each on 16 vCPUs (AMD EPYC, Intel Xeon).", "r²SCAN+rVV10 relaxation in our DFT code, 2 runs (14 to 16 atoms): 28 to 48 s each on 16 vCPUs (AMD EPYC).", "r²SCAN+rVV10 single point in our DFT code, 2 runs (14 to 16 atoms): 43 s each on 16 vCPUs (AMD EPYC).", "r²SCAN+rVV10 single points on the whole and its two parts in our DFT code, 2 runs (14 to 16 atoms): 33 to 46 s each on 16 vCPUs (AMD EPYC)."]}